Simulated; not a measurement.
{"formula": "Eu3NbO6", "space_group": "P2_1/c", "property": "magnetic ordering temperature, exchange couplings and magnons", "method": {"name": "r²SCAN+U (U = 5.4 eV on Eu) linear response, with a classical Monte Carlo", "program": "The DFT code and UppASD 6.0.2", "known_error": "Our tests had too few crystals with such spins to give its error."}, "notes": ["These values belong to the calculated collinear order, which may well not be the real one, and another order would have others.", "The spins are turned slightly, with all the electrons free to relax, and the energy is mapped on E = −Σ J e·e over pairs of unit vectors, so a positive J favours parallel spins.", "The response is on a k-mesh of 96 points, with 212 empty bands and a smearing of 0.05 eV.", "The Curie–Weiss temperature is much rougher than an ordering temperature, and can have the wrong sign where couplings compete.", "The model leaves out the spins' dipolar energy, which matters where they order at a few kelvin.", "With a U the couplings and magnons may still be too strong. Classical spins order too low, which can hide that in the temperature.", "An element's sites are numbered as they come in the structure.", "The remaining notes are on the crystal's structure and ground state.", "r²SCAN can make the volume of a compound of divalent Eu 5% too small.", "r²SCAN puts europium's filled 4f states too high, so the real gap may be much wider than r²SCAN's.", "r²SCAN can choose the wrong magnetic order, or give one to a crystal that really has none."], "caution": "Some of these results are doubtful; see the notes after them.", "structure": {"cell": {"a": 5.75, "b": 6.009, "c": 10.078, "beta": 124.76}, "sites": [["Eu", "2a", 0, 0, 0], ["Eu", "4e", 0.2633, 0.0567, 0.7456], ["Nb", "2d", 0.5, 0, 0.5], ["O", "4e", 0.1573, 0.0508, 0.274], ["O", "4e", 0.2732, 0.6786, 0.0546], ["O", "4e", 0.3983, 0.2233, 0.07]], "relaxed_in": "r²SCAN", "starting_structure": "a calculated one from the Materials Project"}, "values": {"curie_temperature_K": null}, "ground_state": {"method": "r²SCAN", "program": "dft", "energy_above_hull_meV_per_atom": 0, "magnetic_order": "ferromagnetic", "kind_of_order_is_decided_in_this_method": false}, "notes_on_the_results": {"notes": ["None of the figures below is given as a value, since its Eu has the moment of the trivalent ion, whose real orbital moment cancels its spin, so that the real crystal may lack the model's spins on Eu.", "In this calculation it is an insulator. That is judged on a k-mesh, between whose points so narrow a gap may close. Its spins are Eu1 6.14 and Eu2 6.92 μB, with what they induce around them.", "The chief couplings in meV, each with the first atom's number of such neighbours: Eu1–Eu2 +4.98 (2 at 3.35 Å), +2.25 (2 at 3.50 Å), +2.34 (2 at 3.66 Å), +3.25 (2 at 3.92 Å); Eu2–Eu2 −0.04 (2 at 4.02 Å), +0.10 (1 at 4.13 Å), +0.20 (2 at 5.55 Å), +0.13 (2 at 5.55 Å), +0.12 (2 at 5.75 Å).", "All of one atom's couplings add up to: Eu1 +26.8, Eu2 +14.4 meV. The model fades them out between 7 and 14 Å, and each sum is of the faded ones, though the chief couplings are given whole.", "In the model this order is stable against every small turn, so no spiral, canting or other order lies lower.", "In a classical Monte Carlo (UppASD) it orders at 53 K, against 75 K in mean field. The Curie–Weiss temperature is +69 K.", "Magnons, by UppASD's linear spin-wave theory without anisotropy: their band is 13 meV wide, and the stiffness D of ħω = Dq² is 13 meV Å², the geometric mean of three principal values that run from 9.9 to 17. That is an exchange stiffness A of 0.74 pJ/m.", "In our tests this response put near neighbours' couplings up to about 4 meV too far in favour of the order that it started from. With couplings as weak as these, that can decide whether the order is stable, and raise its temperature and its magnons' energies and speeds.", "With the same couplings, quantum spins that all had one S would have mean-field and Curie–Weiss temperatures (S + 1)/S times as large as these classical ones. But the model's moments differ in size, and if the real spins do too, no such factor holds.", "The remaining notes are on the crystal's structure and ground state.", "Its Eu has a moment of about 6 μB, which marks it as trivalent, or nearly so. The real trivalent ion has no moment in its ground state, since its orbital moment, which is left out here, cancels its spin. r²SCAN also puts its one empty majority-spin 4f level at or just above the Fermi level, which closes any real gap or makes it far too narrow.", "The magnetic order is undecided, since the lowest states are too close to rank with confidence."]}, "run_times": {"this_property": ["r²SCAN+U single point (20 atoms, 60 k-points, spin-polarised, light settings): 43 s on 16 vCPUs (AMD EPYC).", "r²SCAN+U single point with exchange couplings (20 atoms, 96 k-points, spin-polarised): 17 min on 16 vCPUs (AMD EPYC).", "UppASD, classical Heisenberg Monte Carlo temperature scan with the model's ground state and spin waves (6 spins and 714 couplings per cell, supercells of some thousands of spins): 37 s on 16 vCPUs (AMD EPYC).", "Together these used 4.9 vCPU-hours."]}}